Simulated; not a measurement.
{"formula": "Pd5TlAs", "space_group": "P4/mmm", "property": "electron–phonon coupling and superconductivity", "method": {"name": "Harmonic phonons and their coupling to the electrons by linear response in r²SCAN, without spin–orbit coupling, and then the isotropic Eliashberg equations, with an assumed μ* of 0.13, the conventional value (arXiv:cond-mat/9604124), which we take at the phonons' root mean square energy", "program": "dft", "known_error": "In our tests on 39 superconductors it gave 0.3 to 5.5 times the measured transition temperature, and typically 1.3 times, on 20 its λ was typically 1.5 times the value inferred from experiment, and a few metals that hardly superconduct, or don't, got transitions of up to 12 K."}, "notes": ["The mesh of phonons stands for a supercell 12 Å wide. The electrons' smearing of 0.4 eV, with which the phonons were calculated, can hide a weak charge-density wave. For the sums over the Fermi surface, the phonons and their coupling were interpolated onto a much denser mesh.", "Spin–orbit coupling is left out, which may matter with Tl.", "A transition temperature of zero means that none was found down to 0.1 K."], "caution": "Some of these results are doubtful; see the notes after them.", "values": {"electron_phonon_coupling_lambda": 0.12, "lambda_by_the_element_that_moves": {"Pd": 0.09, "Tl": 0.02, "As": 0.01}, "three_lowest_branches_share_of_lambda_percent": 27, "most_strongly_coupled_share_of_the_zone_that_gives_half_of_lambda_percent": 39, "superconducting_temperature_K": 0.0, "superconducting_temperature_at_other_mu_star_K": {"0.10": 0, "0.16": 0}, "superconducting_temperature_anisotropic_K": 0.0, "sommerfeld_coefficient_with_phonon_enhancement_mJ_per_K2_per_mol_of_formula_units": 2.7, "states_of_both_spins_at_fermi_level_per_eV_per_atom": 0.15, "plasma_energy_eV": 3.2, "root_mean_square_fermi_speed_1e6_m_per_s": 0.66, "coupling_weighted_logarithmic_mean_phonon_energy_meV": 12, "coupling_weighted_root_mean_square_phonon_energy_meV": 15, "lambda_times_mean_square_phonon_energy_meV2": 27, "phonon_energy_below_which_half_of_lambda_lies_meV": 13, "highest_phonon_energy_meV": 31}, "structure": {"cell": {"a": 4.03, "c": 7.114}, "sites": [["Pd", "1a", 0, 0, 0], ["Pd", "4i", 0, 0.5, 0.2928], ["Tl", "1c", 0.5, 0.5, 0], ["As", "1b", 0, 0, 0.5]], "relaxed_in": "r²SCAN", "starting_structure": "a calculated one from the Materials Project"}, "ground_state": {"method": "r²SCAN", "program": "dft", "energy_above_hull_meV_per_atom": 0, "magnetic_order": "none"}, "notes_on_the_results": {"notes": ["With an eighth of the points on the mesh for the Fermi surface, λ comes out within 1%. The full mesh's density of states is within 3% of the converged one. The phonons' own mesh wasn't refined. At q = (0.5, 0, 0), q = (0.5, 0, 0.5), q = (0.5, 0.5, 0) and q = (0.5, 0.5, 0.5) in the reciprocal axes of the cell that is given, where a distortion would double the primitive cell, the phonons are merely interpolated, so an instability there could be missed."]}, "run_times": {"this_property": ["r²SCAN single point, 2 runs (7 atoms): 5 s (72 k-points) and 9 s (720 k-points) on 4 vCPUs (Intel Xeon 6975P-C).", "r²SCAN relaxation (7 atoms, 384 k-points, 3 steps): 8 s on 4 vCPUs (Intel Xeon 6975P-C).", "r²SCAN DFPT electron–phonon coupling with its ground state, Boltzmann resistivity and Eliashberg equations (7 atoms, 486 k-points, 18-point q-mesh, 9,216-point fine k- and q-mesh): 6.2 min on 60 vCPUs (Intel Xeon).", "Together these used 6.3 vCPU-hours."]}}